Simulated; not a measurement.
{"step": "Mo(CH2CHCH2)Cp(CO)2* → Mo(CH2CHCH2)Cp(CO)* + CO*", "abbreviations": {"Cp": "cyclopentadienyl, C5H5"}, "face": "Mo(110)", "about": "Part of a network of reactions for the thermal atomic layer deposition of Mo on itself. The slab was cut from the crystal at rev-vdW-DF2's lattice (a = 3.149 Å), and is 6.7 Å thick, with its lowest 50% of atoms held. In rev-vdW-DF2's tests of this slab with Cl, CO and an adatom, a finer k-mesh than the energies' moved an energy of adsorption by up to 0.03 eV (1.5%), a wider cell (where the site was the same) by 0.02 eV (0.8%), and more held layers by 0.02 eV (0.9%), where the percentages are of those energies' mean size. ", "method": "Plane-wave PAW DFT in our DFT code. rev-vdW-DF2 made the structures and vibrations, from starts that learned potentials proposed, and r²SCAN+rVV10, optB88-vdW and RPBE are single points on those structures. optB88-vdW is close kin to rev-vdW-DF2, so their agreement shows little, and RPBE has no dispersion, so it binds large fragments too weakly. A star marks what is adsorbed. Each fragment is alone in its cell on a clean face, where a film that grows is crowded and rough. Energies are electronic, with no zero-point energy unless they say so. The slab is Mo100, with its lowest 50 atoms held, in a cell of 1.75 nm² by 25 Å, with a dipole correction. Its k-mesh is 2×2 shifted for structures and 3×3 for energies, which are extrapolated from a Gaussian smearing of 0.2 eV. Each energy had a search for lower electronic states. rev-vdW-DF2's also tested for a magnet, and the other methods have spin only where it found one. Wavenumbers are with the slab held still, so by the reduced mass the stretch of a bond to one of its atoms is too low, by up to about half where that atom is much the lighter. Reactants and products are each at their lowest found, and apart, from runs that aren't among those timed here. For a metal complex that any cycle doses, a whole silane, H2, O2, O3 and N2O, that is only among the forms in which it lands from the gas. Free molecules and solids were relaxed in rev-vdW-DF2 too, in cells and meshes of their own, and each method has one cutoff for them and the slab. Atoms count as bonded within 1.22 times the sum of their covalent radii plus 0.1 Å, and hollows of different stacking aren't told apart.", "search": "The learned potential PET-MAD began 18 scans and 40 guesses with the bonds half made, and refined the lowest, which it also tried at 24 other places. Another learned potential climbed from 32 copies of the lowest tops. DFT tried 3 of the lowest paths, and a lower one may exist. Moves between sites and conformers are taken to be faster than the step. One calculator jumped between all these structures, which is the likely cause of any warning on its trajectory's energy.", "known_errors": ["Against 15 barriers of small molecules on Ru, Rh, Ir and NiAl, derived from measurements (three are those of functionals that match molecular beams, one of them RPBE), the mean absolute error was 0.41 eV (46% of the mean size) in rev-vdW-DF2, 0.50 (55%) in r²SCAN+rVV10, 0.35 (39%) in optB88-vdW and 0.16 (18%) in RPBE. On average rev-vdW-DF2 put the 7 from the gas 0.56 eV (77%) too low, the 5 splittings on the surface 0.29 eV (31%) too low and the 3 recombinations 0.28 eV (22%) too high. In rev-vdW-DF2, 29 differences between them of over 0.2 eV (0.87 on average) were 58% off, and 86% had the right sign. So rev-vdW-DF2 missed our pass mark (0.2 eV and 25%, with differences under 50% off and 85% right in sign). RPBE met it. Trends between faces are barely tested. No measured case had a halogen, a precursor or a large ligand, or was on Mo or a silicide.", "In all 26 whole reactions that were checked against tabulated enthalpies (of metal halides, carbonyls and RuO₄), all four methods put the way from the gaseous precursor to the film too far uphill, by a mean 1.6 to 1.9 eV a molecule (47% to 57% of the mean size). Their spread doesn't show this error, and how it's shared among the steps is unknown.", "A random 162 steps were searched again on PET-MAD alone, about three times as hard and from another seed. In rev-vdW-DF2 its top was over 0.1 eV lower (about 14% of a typical barrier) in 24, and that much higher in 11. Only 10 of the lower ones were converged saddles that lead to the products, and those were at most 0.5 eV lower.", "As a test of the program alone, VASP made r²SCAN+rVV10 single points on the same structures for 1099 steps of smaller fragments without spin. Its barriers differed from our DFT code's by a mean 0.004 eV (0.6% of their mean size), and by at most 0.03."], "outcome": "The top is a saddle that was converged on DFT's forces, with a negative curvature along its mode. DFT relaxations from its two sides gave the structures before and after it. Those could stop at 0.05 eV/Å, so either may be a shelf and no true minimum.", "top_above_the_reactants_eV": {"rev-vdW-DF2": 0.38, "r²SCAN+rVV10": 0.42, "optB88-vdW": 0.35, "RPBE": 0.4, "range": "0.07 eV, 18% of their mean size (0.07 eV without RPBE)"}, "top_above_the_free_molecule_eV": {"rev-vdW-DF2": -4.79, "r²SCAN+rVV10": -5.32, "optB88-vdW": -4.5, "RPBE": -1.93, "range": "3.39 eV, 82% of their mean size (0.82 eV without RPBE)", "signs": "agree"}, "reaction_energy_eV": {"rev-vdW-DF2": -0.02, "r²SCAN+rVV10": -0.06, "optB88-vdW": -0.1, "RPBE": -0.27, "range": "0.25 eV, 222% of their mean size (0.08 eV without RPBE)", "signs": "too near zero to tell"}, "rates": {"about": "By transition-state theory, at kT/h over the highest in free energy of the top and the two sides, with no tunnelling, diffusion or count of equivalent paths. Where two fragments meet, a constant is per site, and is to be multiplied by both coverages. The adsorbate's atoms vibrate harmonically on a rigid slab, with imaginary modes and those under 50 cm⁻¹ raised to that, which understates the entropy of what is loosely bound.", "°C": [200, 300, 400], "forward": {"rev-vdW-DF2_zero_point_change_to_the_top_eV": -0.01, "rev-vdW-DF2_prefactor_over_the_top_at_300_°C_per_s": "7.7e+12", "log10_rate_constant_per_s": {"rev-vdW-DF2": [8.9, 9.7, 10.2], "r²SCAN+rVV10": [8.5, 9.3, 9.9], "optB88-vdW": [9.2, 9.9, 10.4], "RPBE": [8.7, 9.5, 10.0], "range": [0.7, 0.6, 0.5], "range_without_RPBE": [0.7, 0.6, 0.5]}}, "backward": {"rev-vdW-DF2_zero_point_change_to_the_top_eV": -0.01, "rev-vdW-DF2_prefactor_over_the_top_at_300_°C_per_s": "3.9e+11", "log10_rate_constant_per_s": {"rev-vdW-DF2": [7.6, 8.2, 8.7], "r²SCAN+rVV10": [6.7, 7.5, 8.1], "optB88-vdW": [6.9, 7.7, 8.3], "RPBE": [4.6, 5.8, 6.6], "range": [3.0, 2.4, 2.1], "range_without_RPBE": [0.9, 0.7, 0.6]}}, "from_the_gas": {"about": "Of an ideal gas that is trapped at every collision, and then either leaves or takes this step, on 15 sites a nm².", "collisions_per_site_and_s_at_10_Pa": [5000.0, 4600.0, 4200.0], "log10_chance_per_collision": {"rev-vdW-DF2": [0.0, 0.0, 0.0], "r²SCAN+rVV10": [0.0, 0.0, 0.0], "optB88-vdW": [0.0, 0.0, 0.0], "RPBE": [0.0, 0.0, 0.0], "range": [0.0, 0.0, 0.0], "range_without_RPBE": [0.0, 0.0, 0.0]}}}, "in_rev-vdW-DF2": {"apart": {"Mo(CH2CHCH2)Cp(CO)2*": "Mo to 4 Mo; C to 3 Mo (×3); H to 1 Mo; C to 1 Mo; C to 2 Mo; O to 1 Mo; O to 2 Mo", "Mo(CH2CHCH2)Cp(CO)*": "Mo to 4 Mo; C to 2 Mo (×2); H to 1 Mo; C to 1 Mo; C to 3 Mo; O to 2 Mo", "CO*": "C to 2 Mo; O to 1 Mo"}, "along_the_path": {"before": {"eV_against_the_top_on_the_structures_mesh": -0.08, "parting_Mo1–C22_Å": 2.26, "bonded": "Mo to 4 Mo; C to 2 Mo (×3); H to 1 Mo; C to 3 Mo (×2); O to 2 Mo; O to 1 Mo"}, "top": {"eV_against_the_top_on_the_structures_mesh": 0.0, "parting_Mo1–C22_Å": 2.74, "bonded": "Mo to 4 Mo; C to 2 Mo (×3); H to 1 Mo; C to 3 Mo (×2); O to 2 Mo; O to 1 Mo"}, "after": {"eV_against_the_top_on_the_structures_mesh": -0.07, "parting_Mo1–C22_Å": 3.35, "bonded": "Mo to 4 Mo; C to 2 Mo (×3); H to 1 Mo; C to 3 Mo (×2); O to 2 Mo"}}, "at_the_top": {"bonds_to_the_slab_Å": {"Mo1–Mo(s)": [2.66, 2.7, 2.93, 3.23], "C2–Mo(s)": [2.22, 2.49], "C5–Mo(s)": [2.46, 2.52], "C7–Mo(s)": [2.3, 2.31], "H8–Mo(s)": [2.06], "C20–Mo(s)": [2.15, 2.23, 2.33], "O21–Mo(s)": [2.15, 2.37], "C22–Mo(s)": [2.01, 2.19, 2.48], "O23–Mo(s)": [2.27]}, "own_bonds_Å": {"Mo1–C5": 2.53, "C2–C5": 1.51, "Mo1–H6": 2.15, "C5–C7": 1.47, "C7–H8": 1.14, "Mo1–C10": 2.32, "Mo1–C12": 2.35, "C10–C12": 1.43, "Mo1–C14": 2.37, "C12–C14": 1.42, "Mo1–C16": 2.34, "C14–C16": 1.43, "Mo1–C18": 2.32, "C10–C18": 1.43, "C16–C18": 1.43, "Mo1–C20": 2.09, "C20–O21": 1.36, "C22–O23": 1.26}, "bader_charge_e": -2.68, "bader_charges_e": {"Mo1": 0.93, "C2": -0.35, "C5": -0.29, "C7": -0.4, "C10": -0.14, "C12": -0.12, "C14": -0.12, "C16": -0.11, "C18": -0.14, "C20": -0.26, "O21": -1.07, "C22": 0.08, "O23": -1.11}, "work_function_eV": {"clean": 4.84, "with_it": 4.17}, "d_band_centre_of_the_bonded_atoms_when_clean_eV": -0.2, "largest_move_of_a_slab_atom_Å": 0.28, "wavenumbers_cm-1": "63i 63 77 79 140 145 157 159 190 217 236 258 268 295 307 330 338 343 346 401 406 422 458 467 478 505 579 582 645 664 792 798 806 814 817 825 881 897 926 962 990 997 1001 1026 1035 1041 1052 1073 1106 1131 1201 1241 1340 1343 1354 1370 1387 1404 1412 2461 2607 2737 2999 3010 3108 3128 3142 3148 3153", "structure_Å": "Mo1 0.00 0.00 2.20; C2 -2.10 2.91 2.05; H3 -2.14 4.04 2.10; H4 -2.77 2.52 2.82; C5 -0.67 2.43 2.19; H6 -0.52 1.86 3.14; C7 0.44 3.35 1.88; H8 0.11 4.45 1.92; H9 1.33 3.28 2.51; C10 -1.06 -0.56 4.18; H11 -2.00 -0.09 4.47; C12 -0.93 -1.77 3.43; H13 -1.76 -2.37 3.05; C14 0.45 -2.06 3.29; H15 0.88 -2.92 2.78; C16 1.19 -1.02 3.93; H17 2.28 -0.94 3.97; C18 0.26 -0.11 4.50; H19 0.52 0.79 5.07; C20 1.92 0.40 1.47; O21 3.24 0.34 1.81; C22 -2.66 0.12 1.55; O23 -3.45 -0.54 2.28; Mo(s) -2.08 1.57 0.28; Mo(s) -1.11 -1.06 0.02; Mo(s) 0.63 1.73 0.23; Mo(s) 1.55 -1.07 -0.05; Mo(s) -3.00 4.16 0.09; Mo(s) -0.23 4.32 -0.10; Mo(s) 3.34 1.59 0.07; Mo(s) 4.31 -0.96 0.14; Mo(s) -3.87 -0.98 0.09"}}, "notes": ["Whatever has over nine atoms other than H is in a wider cell than the rest. Each energy is taken against its own cell's clean slab."], "doubts": ["Some of these results are doubtful; see the notes after them."], "notes_on_the_results": {"doubts": ["On PET-MAD the molecule broke as it landed in 19 of 112 tries, so it probably also has a faster way to split than this one."]}, "run_times": ["a search for a fragment's poses with the learned potential PET-MAD (123 atoms): 1,533 s on 16 vCPUs (AMD EPYC).", "a search for a step's saddles with the learned potential PET-MAD (123 atoms): 1,492 s on 16 vCPUs (AMD EPYC).", "rev-vdW-DF2 search for a saddle and its ends in our DFT code, with the learned potential PET-MAD choosing the steps (123 atoms): 2,586 s on 16 vCPUs (AMD EPYC).", "rev-vdW-DF2 relaxation of a slab in our DFT code (100 atoms): 112 s on 16 vCPUs (AMD EPYC).", "rev-vdW-DF2 single point on a slab in our DFT code, with a search for lower electronic states, 3 runs (100 to 123 atoms): 64 to 834 s each on 16 vCPUs (AMD EPYC).", "r²SCAN+rVV10 single point on a slab in our DFT code, with a search for lower electronic states, 2 runs (100 to 123 atoms): 253 to 381 s each on 16 vCPUs (AMD EPYC).", "optB88-vdW single point on a slab in our DFT code, with a search for lower electronic states, 2 runs (100 to 123 atoms): 78 to 150 s each on 16 vCPUs (AMD EPYC).", "RPBE single point on a slab in our DFT code, with a search for lower electronic states, 2 runs (100 to 123 atoms): 63 to 137 s each on 16 vCPUs (AMD EPYC).", "searches for saddles and their ends with a learned potential, and not DFT (123 atoms): 36 s on one shared H100.", "rev-vdW-DF2 force constants of an adsorbate by finite differences in our DFT code, 4 runs (123 atoms): 1,427 to 1,855 s each on 16 vCPUs (AMD EPYC)."]}